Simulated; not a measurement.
{"formula": "Y5In2Si2", "space_group": "Cmce", "property": "electric field gradients and quadrupole couplings", "method": {"name": "r²SCAN", "program": "dft", "known_error": "In our tests on 74 crystals, 83 quadrupole couplings of various elements lay typically 10% from the measured ones, and within 25% four times in five, though small ones can be far off."}, "notes": ["The gradients are for atoms at rest. Vzz is the tensor's principal value of largest size. A coupling is the size of eQVzz/h, for the isotope's tabulated quadrupole moment Q (Stone, IAEA, INDC(NDS)-0833, 2021). A site's number counts its element's sites in the structure's order.", "Spin–orbit coupling is left out, which can move the gradients at and beside In. In our tests it moved some heavy elements' by next to nothing, and Bi's in Bi₂Se₃ by over half."], "caution": "Some of these results are doubtful; see the notes after them.", "values": {"sites": {"Y1": {"Vzz_1e21_V_per_m2": 4.55, "asymmetry": 0.31}, "Y2": {"Vzz_1e21_V_per_m2": -3.67, "asymmetry": 0.86}, "In": {"Vzz_1e21_V_per_m2": 13.1, "asymmetry": 0.48, "Vzz_axis": "at 90° to its shortest bond (to Y)", "isotope": "115In", "quadrupole_coupling_size_MHz": 245, "highest_NQR_line_MHz": 40.1}, "Si": {"Vzz_1e21_V_per_m2": 2.49, "asymmetry": 0.03}}}, "structure": {"cell": {"a": 15.7, "b": 7.715, "c": 7.675}, "sites": [["Y", "4a", 0, 0, 0], ["Y", "16g", 0.1257, 0.1822, 0.3218], ["In", "8d", 0.2192, 0, 0], ["Si", "8f", 0, 0.1189, 0.6218]], "relaxed_in": "r²SCAN", "starting_structure": "a calculated one from the Alexandria database"}, "ground_state": {"method": "r²SCAN", "program": "dft", "energy_above_hull_meV_per_atom": 58, "magnetic_order": "none"}, "notes_on_the_results": {"notes": ["By Löwdin's projections, In's p orbital along the axis of Vzz holds 0.72 electrons, and the two across it 0.89 each on average. These counts move charge from anions to cations, so they compare only between sites with like neighbours, and to about 0.03 electron. In our tests an imbalance of under 0.2 electron followed the gradient poorly.", "At Y1, Y2 and Si, a coarser mesh of k-points may change the gradient by up to a quarter, or by 0.04 × 10²¹ V/m² where it is small.", "Where the asymmetry is near 1, Vzz's sign and axis say little."]}, "run_times": {"this_property": ["r²SCAN single point with electric field gradients, 2 runs (18 atoms): 16 s (200 k-points) and 24 s (432 k-points) on 16 vCPUs (AMD EPYC).", "r²SCAN single point (18 atoms, 200 k-points): 20 s on 16 vCPUs (AMD EPYC).", "Together these used 16 vCPU-minutes."]}}